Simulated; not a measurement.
{"formula": "InSb", "space_group": "Cmcm", "property": "lattice thermal conductivity", "of": {"temperature_K": 600}, "method": {"name": "the phonons' Boltzmann equation with three-phonon, four-phonon and isotope scattering but none by electrons, and wave-like tunnelling between branches, on forces from r²SCAN+rVV10", "program": "The DFT code, phono3py 4.13 and FourPhonon 1.3, with our own scripts for the force constants", "known_error": "In our tests near 300 K, some in PBEsol, crystals that were too anharmonic for this method or had imaginary modes came out at 0.3 to 4 times the measured value."}, "notes": ["An element's sites are numbered in the order in which the structure lists them.", "The supercells' electrons are smeared by 0.2 eV, which weakens any anomaly that comes from the Fermi surface.", "Wavevectors q are in the reciprocal axes of the conventional cell.", "The values leave out spin–orbit coupling.", "The remaining notes are on the crystal's structure and ground state.", "A real form can lie above another if it is made at high pressure or temperature. DFT can also misrank two forms, as r²SCAN puts rutile above anatase, and hcp Co above bcc."], "caution": "Some of these results are doubtful; see the notes after them.", "structure": {"cell": {"a": 6.008, "b": 6.187, "c": 18.036}, "sites": [["In", "4c", 0, 0.0574, 0.25], ["In", "8f", 0, 0.4291, 0.0891], ["Sb", "4c", 0, 0.5546, 0.25], ["Sb", "8f", 0, 0.0707, 0.576]], "relaxed_in": "r²SCAN+rVV10", "starting_structure": "a calculated one from the Materials Project"}, "values": {"conductivity_W_per_m_K": null}, "ground_state": {"method": "r²SCAN+rVV10", "program": "dft", "energy_above_hull_meV_per_atom": 136, "magnetic_order": "none"}, "notes_on_the_results": {"notes": ["The conductivity isn't settled, since in displacements as large as thermal motion's at 600 K the cubic forces are 42.1% of the harmonic ones, and we trust force constants of the lattice at rest only up to 30%. The fitted force constants give no imaginary phonon.", "Its phonons' widths are on average 15.9% of their frequencies, counting none as over 100%, where we trust this perturbation theory only up to 8%. Without four-phonon scattering, whose calculated rates are unsure once they are so high, the mean width would be 9.7%. The solution itself came to 0.86 W/(m K), as a mean over directions. That and the figures below may be far off, and count as no values. In our tests, crystals that were too anharmonic mostly came out at 0.4 to 0.9 times their measured conductivities, but CuI at 4 times. The force constants were fitted to the forces in 118 randomly displaced supercells, without the long-range forces of Born charges, which need a gap.", "By direction, the solution came to 1.41 W/(m K) along a, 0.84 along b and 0.32 along c.", "In r²SCAN+rVV10 the crystal has no gap, or one of under 0.1 eV. Heat that electrons carry, which is most of a good metal's, is left out, and so is their scattering of phonons. In our test, InAs, InSb and black phosphorus, whose calculated gaps are under 0.1 eV, came within 13% of their measured conductivities. Cu, TiC and θ-TaN came within 15% of the lattice's part in published calculations that have that scattering, but W was 4 times as high. Al was about 2 to 3.5 times as high as published even without it. TiN, HfN, TaC and NbC, which were checked for their high values, were 4 to 9 times as high as published lattice parts.", "The heat capacity is 1.48 MJ/(m³ K). In displacements as large as classical thermal motion's, the cubic forces are 42% of the harmonic ones. The strongest bonds set that figure, which says little of a loosely held atom. Over all the modes, most of which carry little heat, the phonons' widths are on average 15.9% of their frequencies, and would be 9.7% without four-phonon scattering. Four-phonon collisions make 33% of the scattering of those that carry the heat.", "Half of the heat is carried by phonons below 46 cm⁻¹, and nine tenths below 90, in a spectrum that reaches 151. Half is carried by free paths of over 2.9 nm, in modes that hold 4.2% of the heat capacity. Half is carried by phonons that are faster than 1.8 km/s, and half by those that live longer than 1.4 ps. These medians follow whichever modes still carry the heat, so more scattering can raise them. Those figures are of the mean over directions. In the worst one, half of the heat is carried by modes that hold 0.04% of the heat capacity, and the carriers' velocities have a median component that way of 1.1 km/s, and their lifetimes a median of 24 ps. In the best, those are 3.3%, 1.9 km/s and 1.2 ps.", "By frequency, in steps of 20 cm⁻¹ from zero, the shares of the heat are 18, 25, 25, 18, 8 and 2%, with 5% above 120. By branch, counted from the lowest at each wavevector, the first 6 carry 7, 12, 7, 6, 5 and 6%, and the other 30 together 57%.", "These are the 8 modes with the largest shares of the heat on this mesh of 726 wavevectors, each with its number of equivalent wavevectors, its frequency, speed and lifetime, and their joint share: branch 2 at q = (0, 1/11, 0), ×2, 10 cm⁻¹, 1.9 km/s, 100 ps, 3.1%; branch 2 at q = (0, 0, 1/3), ×2, 10 cm⁻¹, 1.6 km/s, 110 ps, 3.1%; branch 1 at q = (1/11, 0, 0), ×2, 8 cm⁻¹, 1.5 km/s, 86 ps, 1.8%; branch 2 at q = (1/11, 0, 0), ×2, 8 cm⁻¹, 1.5 km/s, 75 ps, 1.6%; branch 7 at q = (1/11, 1/11, 1/3), ×8, 29 cm⁻¹, 2.9 km/s, 5.3 ps, 1.4%; branch 5 at q = (1/11, 1/11, 0), ×4, 26 cm⁻¹, 3.4 km/s, 7.1 ps, 1.3%; branch 4 at q = (0, 1/11, 0), ×2, 20 cm⁻¹, 3.9 km/s, 7.4 ps, 0.9%; branch 2 at q = (0, 1/11, 1/3), ×4, 14 cm⁻¹, 1.7 km/s, 16 ps, 0.8%. The modes nearest Γ also stand for the longer waves that the mesh misses, so their shares, and those of the lowest frequencies, depend on the mesh. The four-phonon rates are sampled at random, so the lifetime and share of a mode that is scattered mostly that way can be far off.", "It would be 47% higher without four-phonon scattering, the same with one isotope of each element, and 2% lower by relaxation times, which treat every collision as resisting the flow. Tunnelling between modes gives 22% of it, or 0.19 W/(m K), which is left out of the shares of the heat above. Our own correction for the longest sound waves, which phono3py's mesh samples poorly, gives 6% of the conductivity. In grains of 100 nm, whose walls scatter every phonon, it is 0.78 W/(m K), or 91% as much. Of the heat in those grains, tunnelling aside, half is carried below 50 cm⁻¹ and nine tenths below 92, and the lowest three branches carry 19%. With the bulk crystal's tunnelling, the conductivity within such a grain is 1.32 W/(m K) along a, 0.76 along b and 0.26 along c. Tunnelling isn't calculated again for the mean values without four-phonon scattering, with one isotope of each element and in grains, but is held at 0.19 W/(m K).", "By the fitted force constants, the lowest optical mode at Γ is 16 cm⁻¹, with 50% of its kinetic energy on In (37% on In2 and 14% on In1) and 50% on Sb (47% on Sb2); and the lowest mode of the waves that double the cell, at q = (0, 0, 1/2), is 11 cm⁻¹, moving the atoms mostly along b, with 51% of its kinetic energy on Sb (36% on Sb2 and 14% on Sb1) and 49% on In (35% on In2 and 15% on In1). Under 40 cm⁻¹ the fit can be off by tens of cm⁻¹, and can hide a weak instability.", "At 600 K its phonons are strongly damped. Heat then also shifts their frequencies, which is left out, and can change the value by a third or more.", "In its harmonic spectrum, by frozen waves, a mode at Γ or on the zone's boundary is too soft, beside the calculation's noise, to be sure of its frequency or that it's real.", "The remaining notes are on the crystal's structure and ground state.", "The crystal lies 136 meV per atom above another structure of this formula, a measured one (COD 9008853) in space group F-43m."]}, "run_times": {"this_property": ["Drawing of randomly displaced supercells: 1 s on 4 vCPUs (AMD EPYC).", "r²SCAN+rVV10 single point, 122 runs: from 23 s (36 atoms, 24 k-points) to 2.3 min (60 atoms, 32 k-points) on 16 vCPUs (AMD EPYC), summing to 2.5 h.", "phono3py and FourPhonon, phonon Boltzmann transport with three-phonon scattering and randomly sampled four-phonon processes, after a fit of force constants to given forces (12 atoms, 726 three-phonon q-points): 3.8 min on 16 vCPUs (AMD EPYC).", "Together these used 41 vCPU-hours."]}}